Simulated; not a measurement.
{"formula": "RbCrO3Cl", "space_group": "P2_1/c", "property": "phonon spectrum", "method": {"name": "harmonic phonons by finite displacements in r²SCAN", "program": "The DFT code for the forces and phonopy 4.13 for the interpolation, with our own scripts for the force constants and sums", "known_error": "In our tests of r²SCAN on insulators without moments, the highest optical frequency at Γ, without any longitudinal shift, was typically 1.3% from the measured one (91 crystals) and the entropy at 298 K 1.2% (62), with nine in ten within about 6 and 4%, but one soft polar mode was 30% too low."}, "notes": ["The force constants are from frozen waves at 8 distinct wavevectors, on a superlattice that is at least 15 Å across.", "The LO–TO splitting is from Born charges and ε∞ found by perturbation theory with r²SCAN.", "The optical frequencies at Γ are without the shift of the longitudinal modes.", "The sums over the modes are given whether or not the crystal survives to each temperature, and leave out anharmonicity and thermal expansion.", "An instability between the calculated wavevectors could be missed, as could a weak one to a uniform strain.", "The Debye temperature is that of a Debye spectrum with the same mean frequency, and can lie far from the usual one, which rests on the sound waves.", "The dispersion's lines are in the reciprocal axes of the conventional cell, and run from Γ up to the wave that doubles the primitive cell. A point with * is interpolated, which is least sure for the lowest branches, and can make a real mode imaginary. At ζ = 0 the longitudinal modes have their shift for that direction.", "Wavevectors q are in the reciprocal axes of the conventional cell.", "The remaining notes are on the crystal's structure and ground state.", "In a chromate or an alkali metal's vanadate, the gap in r²SCAN can be too wide, as four were by 15 to 23% in our tests."], "caution": "Some of these results are doubtful; see the notes after them.", "structure": {"cell": {"a": 8.038, "b": 7.583, "c": 8.023, "beta": 90.9}, "sites": [["Rb", "4e", 0.1833, 0.1446, 0.1353], ["Cr", "4e", 0.2223, 0.6275, 0.1299], ["Cl", "4e", 0.4521, 0.7213, 0.6411], ["O", "4e", 0.0718, 0.7341, 0.6178], ["O", "4e", 0.2072, 0.5113, 0.2953], ["O", "4e", 0.2233, 0.5011, 0.9707]], "relaxed_in": "r²SCAN", "starting_structure": "a measured one from the Crystallography Open Database"}, "values": {"has_imaginary_modes": null, "highest_frequency_cm-1": 1045, "optical_frequencies_at_gamma_cm-1": [30, 37, 39, 42, 49, 49, 51, 58, 62, 64, 64, 66, 71, 72, 72, 73, 76, 81, 82, 85, 88, 90, 91, 92, 99, 100, 101, 104, 104, 106, 106, 108, 115, 215, 216, 221, 221, 229, 237, 238, 242, 313, 320, 323, 325, 386, 386, 391, 391, 398, 399, 400, 403, 467, 467, 473, 480, 978, 978, 980, 984, 989, 1000, 1005, 1008, 1011, 1018, 1023, 1025], "highest_longitudinal_frequency_at_gamma_cm-1": 1045, "frequencies_at_zone_boundary_cm-1": {"q = (0, 1/2, 0)": [16, 16, 34, 34, 38, 38, 53, 53, 58, 58, 61, 61, 66, 66, 72, 72, 79, 79, 79, 79, 82, 82, 84, 84, 90, 90, 94, 94, 98, 98, 101, 101, 109, 109, 113, 113, 215, 215, 222, 222, 233, 233, 238, 238, 318, 318, 322, 322, 386, 386, 390, 390, 399, 399, 400, 400, 471, 471, 476, 476, 979, 979, 982, 982, 998, 998, 1007, 1007, 1014, 1014, 1038, 1038], "q = (1/2, 0, 0)": [19, 25, 30, 34, 40, 41, 42, 50, 53, 57, 58, 60, 64, 64, 65, 70, 72, 72, 75, 77, 79, 83, 84, 84, 88, 90, 96, 100, 102, 102, 104, 106, 106, 107, 107, 116, 215, 215, 220, 222, 229, 237, 240, 244, 317, 319, 320, 325, 385, 386, 390, 392, 399, 399, 399, 404, 466, 474, 479, 484, 976, 979, 984, 989, 991, 1003, 1005, 1007, 1012, 1021, 1023, 1024], "q = (0, 0, 1/2)": [29, 29, 31, 31, 47, 47, 50, 50, 51, 51, 53, 53, 61, 61, 64, 64, 74, 74, 81, 81, 84, 84, 86, 86, 89, 89, 94, 94, 100, 100, 103, 103, 107, 107, 114, 114, 218, 218, 220, 220, 232, 232, 241, 241, 316, 316, 324, 324, 387, 387, 388, 388, 400, 400, 402, 402, 466, 466, 477, 477, 978, 978, 982, 982, 992, 992, 1013, 1013, 1015, 1015, 1040, 1040], "q = (0, 1/2, 1/2)": [31, 31, 36, 36, 49, 49, 52, 52, 59, 59, 66, 66, 69, 69, 71, 71, 77, 77, 78, 78, 86, 86, 87, 87, 90, 90, 90, 90, 100, 100, 102, 102, 102, 102, 105, 105, 218, 218, 220, 220, 233, 233, 239, 239, 319, 319, 321, 321, 386, 386, 389, 389, 400, 400, 400, 400, 469, 469, 476, 476, 980, 980, 980, 980, 999, 999, 1002, 1002, 1015, 1015, 1042, 1042], "q = (1/2, 1/2, 0)": [31, 31, 38, 38, 43, 43, 49, 49, 55, 55, 62, 62, 64, 64, 72, 72, 77, 77, 80, 80, 81, 81, 86, 86, 88, 88, 95, 95, 99, 99, 100, 100, 106, 106, 114, 114, 214, 214, 222, 222, 233, 233, 240, 240, 319, 319, 323, 323, 386, 386, 390, 390, 399, 399, 401, 401, 467, 467, 480, 480, 977, 977, 981, 981, 998, 998, 1008, 1008, 1014, 1014, 1032, 1032], "q = (1/2, 0, 1/2)": [33, 33, 41, 41, 44, 44, 46, 46, 57, 57, 62, 62, 65, 65, 67, 67, 72, 72, 77, 77, 83, 83, 85, 85, 90, 90, 92, 92, 98, 98, 101, 101, 106, 106, 112, 112, 217, 217, 220, 220, 232, 232, 242, 242, 317, 317, 323, 323, 387, 387, 388, 388, 400, 400, 402, 402, 470, 470, 478, 478, 978, 978, 980, 980, 994, 994, 1012, 1012, 1020, 1020, 1029, 1029], "q = (1/2, 1/2, 1/2)": [43, 43, 43, 43, 51, 51, 54, 54, 60, 60, 62, 62, 67, 67, 67, 67, 76, 76, 78, 78, 83, 83, 84, 84, 88, 88, 92, 92, 99, 99, 99, 99, 106, 106, 108, 108, 218, 218, 219, 219, 233, 233, 241, 241, 317, 317, 324, 324, 387, 387, 388, 388, 400, 400, 400, 400, 467, 467, 480, 480, 979, 979, 979, 979, 999, 999, 1002, 1002, 1018, 1018, 1036, 1036]}, "dispersion_cm-1": {"(ζ, 0, 0)": {"ζ = 0": [0, 0, 0, 30, 37, 39, 42, 49, 49, 53, 58, 64, 64, 65, 65, 71, 73, 73, 76, 81, 82, 82, 85, 88, 91, 92, 96, 100, 101, 103, 104, 104, 106, 108, 110, 115, 215, 216, 221, 221, 229, 237, 238, 242, 313, 319, 323, 325, 386, 386, 391, 391, 398, 399, 400, 403, 467, 473, 480, 483, 978, 980, 984, 989, 989, 1000, 1005, 1008, 1011, 1023, 1025, 1026], "ζ = 1/4*": [13, 16, 28, 29, 37, 40, 45, 49, 50, 51, 60, 61, 62, 63, 68, 70, 73, 74, 77, 80, 81, 83, 84, 84, 90, 91, 97, 101, 101, 103, 103, 105, 107, 108, 108, 115, 215, 216, 220, 222, 229, 237, 239, 243, 315, 319, 322, 325, 385, 386, 390, 392, 399, 399, 399, 403, 466, 474, 479, 484, 977, 979, 984, 989, 990, 1001, 1005, 1008, 1012, 1022, 1024, 1025], "ζ = 1/2": [19, 25, 30, 34, 40, 41, 42, 50, 53, 57, 58, 60, 64, 64, 65, 70, 72, 72, 75, 77, 79, 83, 84, 84, 88, 90, 96, 100, 102, 102, 104, 106, 106, 107, 107, 116, 215, 215, 220, 222, 229, 237, 240, 244, 317, 319, 320, 325, 385, 386, 390, 392, 399, 399, 399, 404, 466, 474, 479, 484, 976, 979, 984, 989, 991, 1003, 1005, 1007, 1012, 1021, 1023, 1024]}, "(0, ζ, 0)": {"ζ = 0": [0, 0, 0, 30, 37, 39, 42, 49, 49, 51, 58, 62, 64, 64, 65, 71, 72, 73, 73, 76, 82, 83, 85, 88, 90, 91, 92, 99, 100, 101, 104, 106, 106, 108, 115, 131, 215, 216, 221, 221, 229, 237, 238, 242, 313, 319, 323, 325, 386, 386, 391, 391, 398, 399, 400, 403, 467, 473, 473, 480, 978, 978, 980, 984, 989, 1005, 1008, 1011, 1014, 1018, 1025, 1042], "ζ = 1/4*": [16, 17, 22, 31, 37, 43, 48, 52, 54, 55, 59, 59, 61, 66, 67, 69, 73, 76, 76, 80, 82, 83, 85, 87, 89, 91, 94, 96, 98, 101, 102, 103, 107, 109, 114, 124, 214, 215, 222, 222, 230, 236, 238, 241, 315, 320, 321, 324, 386, 386, 390, 390, 399, 399, 400, 402, 468, 472, 474, 478, 978, 979, 979, 984, 991, 1005, 1007, 1008, 1014, 1015, 1031, 1041], "ζ = 1/2": [16, 16, 34, 34, 38, 38, 53, 53, 58, 58, 61, 61, 66, 66, 72, 72, 79, 79, 79, 79, 82, 82, 84, 84, 90, 90, 94, 94, 98, 98, 101, 101, 109, 109, 113, 113, 215, 215, 222, 222, 233, 233, 238, 238, 318, 318, 322, 322, 386, 386, 390, 390, 399, 399, 400, 400, 471, 471, 476, 476, 979, 979, 982, 982, 998, 998, 1007, 1007, 1014, 1014, 1038, 1038]}, "(0, 0, ζ)": {"ζ = 0": [0, 0, 0, 30, 37, 39, 42, 49, 49, 51, 58, 63, 64, 64, 65, 71, 73, 73, 74, 76, 81, 82, 85, 88, 91, 91, 92, 99, 100, 101, 104, 104, 106, 108, 115, 126, 215, 216, 221, 221, 229, 237, 238, 242, 313, 319, 323, 325, 386, 386, 391, 391, 398, 399, 400, 403, 467, 467, 473, 480, 978, 978, 980, 984, 989, 1000, 1008, 1011, 1018, 1023, 1025, 1045], "ζ = 1/4*": [16, 16, 31, 35, 39, 41, 44, 49, 50, 51, 56, 56, 62, 64, 67, 68, 71, 72, 76, 80, 83, 84, 86, 87, 91, 93, 95, 96, 97, 101, 102, 105, 107, 108, 112, 122, 216, 217, 220, 221, 230, 235, 239, 242, 314, 319, 323, 325, 386, 386, 389, 390, 399, 400, 400, 403, 466, 466, 474, 479, 978, 978, 980, 984, 990, 997, 1010, 1013, 1017, 1017, 1033, 1044], "ζ = 1/2": [29, 29, 31, 31, 47, 47, 50, 50, 51, 51, 53, 53, 61, 61, 64, 64, 74, 74, 81, 81, 84, 84, 86, 86, 89, 89, 94, 94, 100, 100, 103, 103, 107, 107, 114, 114, 218, 218, 220, 220, 232, 232, 241, 241, 316, 316, 324, 324, 387, 387, 388, 388, 400, 400, 402, 402, 466, 466, 477, 477, 978, 978, 982, 982, 992, 992, 1013, 1013, 1015, 1015, 1040, 1040]}}, "density_of_states": {"bin_width_cm-1": 100, "percent_of_modes": [41, 9, 11, 14, 8, 0, 0, 0, 0, 8, 9]}, "mean_frequency_cm-1": 317, "mean_frequency_by_element_cm-1": {"Rb": 73, "Cr": 413, "Cl": 160, "O": 419}, "debye_temperature_of_the_mean_frequency_K": 608, "widest_gap_cm-1": 492, "branch_groups": [{"branches": 36, "range_cm-1": [0, 131], "kinetic_energy_percent": {"Rb": 33, "O": 31, "Cl": 22, "Cr": 14}}, {"branches": 4, "range_cm-1": [214, 222], "kinetic_energy_percent": {"O": 70, "Cl": 18, "Cr": 12}}, {"branches": 4, "range_cm-1": [229, 244], "kinetic_energy_percent": {"O": 72, "Cl": 15, "Cr": 12}}, {"branches": 4, "range_cm-1": [313, 326], "kinetic_energy_percent": {"O": 55, "Cl": 45}}, {"branches": 4, "range_cm-1": [385, 392], "kinetic_energy_percent": {"O": 88, "Cr": 12}}, {"branches": 4, "range_cm-1": [398, 404], "kinetic_energy_percent": {"O": 87, "Cr": 12}}, {"branches": 4, "range_cm-1": [466, 484], "kinetic_energy_percent": {"Cr": 51, "Cl": 26, "O": 22}}, {"branches": 12, "range_cm-1": [976, 1045], "kinetic_energy_percent": {"O": 75, "Cr": 25}}], "zero_point_energy_meV_per_atom": 59.0, "vibrational_free_energy_meV_per_atom": {"50 K": 58, "100 K": 53, "200 K": 32, "298 K": 4, "600 K": -122, "1000 K": -343}, "vibrational_entropy_J_per_K_mol_atoms": {"50 K": 6.2, "100 K": 13.8, "200 K": 24.5, "298 K": 31.9, "600 K": 46.9, "1000 K": 58.9}, "isochoric_heat_capacity_J_per_K_mol_atoms": {"50 K": 8.8, "100 K": 13.2, "200 K": 17.5, "298 K": 19.7, "600 K": 22.9, "1000 K": 24.1}, "isochoric_specific_heat_at_298_K_J_per_g_K": 0.536, "mean_on_site_force_constant_N_per_m": {"Rb": 31, "Cr": 953, "Cl": 93, "O": 286}, "rms_displacement_along_one_axis_at_298_K_Å": null, "rms_displacement_along_one_axis_at_0_K_Å": null, "rms_displacement_by_axis_at_298_K_Å": null}, "ground_state": {"method": "r²SCAN", "program": "dft", "energy_above_hull_meV_per_atom": 5, "magnetic_order": "none"}, "notes_on_the_results": {"notes": ["The zone's boundary is listed only where a wave doubles the cell. The softest mode there has 49% of its kinetic energy on Rb, 35% on O and 15% on Cl. O moves furthest.", "A mode at Γ or on the zone's boundary is too soft, beside the calculation's noise, to be sure of its frequency or that it's real, so the displacements are unsettled and may be far off, and the sums at 50 to 200 K are less sure than the rest."]}, "run_times": {"this_property": ["r²SCAN single point (24 atoms, 32 k-points): 24 s on 4 vCPUs (AMD EPYC).", "r²SCAN single point, 162 runs: from 11 s (24 atoms, 32 k-points) to 28 s (48 atoms, 16 k-points) on 16 vCPUs (AMD EPYC), summing to 53 min.", "r²SCAN DFPT permittivity and Born charges with their ground state (24 atoms, 3×3×3 k-mesh, further k-points of its own for the field's response): 18 s on 16 vCPUs (AMD EPYC).", "phonopy, phonon spectrum and thermal properties from given force constants (24 atoms): 6 s on 4 vCPUs (AMD EPYC).", "phonopy, phonon density of states from given force constants (24 atoms): 3 s on 4 vCPUs (AMD EPYC).", "phonopy, phonon dispersion from given force constants (24 atoms): 2 s on 4 vCPUs (AMD EPYC).", "Together these used 14 vCPU-hours."]}}